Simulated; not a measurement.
{"material": "amorphous Si₀.₇Zr₀.₃O₂ on 4H-SiC", "family": "amorphous insulators on GaN and silicon carbide", "design": {"channel": "4H-SiC", "host": "Si", "guest": "Zr", "share": 0.3, "nitrogen": 0}, "what": "one cell of amorphous Si₀.₇Zr₀.₃O₂", "formula": "Zr11O74Si26", "method": "Quenched from the melt with the learned potential PET-MAD, which also gave the vibrations, and relaxed with its cell in r²SCAN (our DFT code). The gap with vibrations is from one snapshot, so its difference from the gap at rest is noisy. A gap is at Γ. It passes over one filled level for every 20 anions, and up to as many empty ones that are spread over fewer than ten atoms. The optical permittivity is from r²SCAN in VASP.", "check_against_measurements": {"summary": "Barriers for holes were compared with 18 photoemission values from three groups, mostly of simple oxides on GaN. A change of insulator within one group's values was 0.63 eV off, against 1.03 eV for predicting no change, but among the metal oxides alone it was hardly better than predicting no change. Barriers for electrons failed the same check (1.6 eV off, no better than no change), and oxynitrides, the interface's own dipole and the other properties are unchecked.", "properties": {"barrier for holes": {"bar": "missed, with an error in a change of 0.63 eV, where 0.5 was allowed and predicting no change gives 1.03", "least_change_taken_as_resolved": "0.65 eV"}}, "failed": {"barrier for electrons": "an error in a change of 1.63 eV, against a bar of 0.50 and 1.60 for predicting no change"}}, "known_limit": "Against 12 measured cases on GaN and SiC, ten of this method's conduction edges were within about 0.8 eV, as often high as low. MgO's was about 3 eV too low, and that of an oxide of Al and Ti 1.5 eV too high. So a change in the barrier for electrons between insulators was no better than predicting none.", "caveats": ["By our own rule, a cell is partly crystallised if its cations' strongest Bragg peak is over half a perfect crystal's. Glassy ones have 0.15 to 0.4 of it, and some lie between.", "The hybrid's gaps of these glasses can miss those of real films by about 2 eV either way. Silica's is 9.9 eV against a measured 8.9 (Afanas'ev and Stesmans, 2000), and MgO's barriers on GaN are 2.3 eV for holes and 0.1 for electrons, against a measured 1.2 and 2.8 (Supardan and colleagues, 2019)."], "quench_ps": 13.8, "partly_crystallised": false, "density_g_cm3": 2.849, "optical_permittivity_zz": 2.557, "gap_ev": {"r2scan": 4.994, "hse06": 6.134, "dielectric_dependent_pbe0": 8.334, "dielectric_dependent_pbe0_with_vibrations": 8.364}, "cations": {"Si": {"anions_around": 4.0, "median_bond_angstrom": 1.618}, "Zr": {"anions_around": 5.545, "median_bond_angstrom": 2.055}}, "largest_force_left_ev_angstrom": 0.017, "structure_from_learned_potential": {"lattice_angstrom": [[11.895, 0.0, 0.0], [0.0, 11.895, 0.0], [0.0, 0.0, 11.895]], "sites_fractional": [["Si", 0.8875, 0.6906, 0.8462], ["O", 0.9285, 0.5653, 0.3465], ["O", 0.8289, 0.2595, 0.562], ["Zr", 0.3909, 0.5565, 0.8036], ["Zr", 0.2543, 0.5598, 0.0951], ["Zr", 0.0437, 0.7323, 0.5543], ["Zr", 0.4885, 0.4915, 0.3792], ["O", 0.5852, 0.8445, 0.9506], ["O", 0.7359, 0.4763, 0.2721], ["O", 0.0124, 0.2631, 0.06], ["O", 0.242, 0.8063, 0.2762], ["O", 0.1691, 0.7053, 0.0471], ["Si", 0.8014, 0.7549, 0.6161], ["O", 0.5525, 0.9638, 0.7017], ["Si", 0.1993, 0.9387, 0.704], ["O", 0.9206, 0.3612, 0.3235], ["O", 0.9682, 0.7181, 0.148], ["O", 0.8618, 0.0842, 0.0562], ["O", 0.7296, 0.9702, 0.8431], ["O", 0.6764, 0.4722, 0.8773], ["Zr", 0.2256, 0.5308, 0.541], ["O", 0.129, 0.3966, 0.4482], ["O", 0.4996, 0.3276, 0.4546], ["O", 0.0805, 0.2538, 0.6149], ["O", 0.1777, 0.9153, 0.8341], ["O", 0.5274, 0.335, 0.2507], ["Si", 0.0447, 0.7632, 0.0456], ["O", 0.0823, 0.8942, 0.0498], ["Si", 0.4431, 0.0069, 0.6306], ["O", 0.6306, 0.3339, 0.6282], ["Zr", 0.8947, 0.7631, 0.2895], ["O", 0.6362, 0.9247, 0.386], ["O", 0.7276, 0.0909, 0.656], ["O", 0.9918, 0.1545, 0.801], ["Si", 0.6868, 0.9749, 0.7129], ["Si", 0.366, 0.7957, 0.2231], ["O", 0.68, 0.5713, 0.0804], ["Si", 0.8032, 0.4459, 0.8353], ["Si", 0.8362, 0.4613, 0.3622], ["O", 0.358, 0.4292, 0.154], ["O", 0.5023, 0.6551, 0.7149], ["O", 0.2124, 0.6951, 0.4737], ["O", 0.3331, 0.9458, 0.6795], ["Si", 0.2342, 0.1914, 0.3041], ["O", 0.7786, 0.0832, 0.4367], ["O", 0.7723, 0.7542, 0.8808], ["Si", 0.1702, 0.7161, 0.3459], ["Si", 0.7562, 0.3698, 0.5941], ["O", 0.0488, 0.7717, 0.3766], ["O", 0.5536, 0.5915, 0.263], ["O", 0.9877, 0.7365, 0.9229], ["Si", 0.0387, 0.1367, 0.674], ["Si", 0.68, 0.5882, 0.2165], ["O", 0.3817, 0.8732, 0.1123], ["Si", 0.6796, 0.0486, 0.3496], ["O", 0.2467, 0.105, 0.1991], ["O", 0.812, 0.4314, 0.7013], ["Si", 0.1267, 0.3115, 0.1071], ["O", 0.3635, 0.2175, 0.3319], ["O", 0.2778, 0.5738, 0.6866], ["O", 0.509, 0.5914, 0.949], ["O", 0.1138, 0.447, 0.1245], ["Zr", 0.2382, 0.8919, 0.983], ["Si", 0.569, 0.6588, 0.5991], ["O", 0.8844, 0.9203, 0.2352], ["O", 0.8739, 0.7618, 0.5008], ["O", 0.3488, 0.7731, 0.9073], ["O", 0.4242, 0.214, 0.0993], ["O", 0.1801, 0.1799, 0.4287], ["Si", 0.4942, 0.243, 0.3487], ["Si", 0.6061, 0.5036, 0.9875], ["O", 0.1308, 0.846, 0.6332], ["O", 0.2914, 0.5312, 0.9433], ["O", 0.9038, 0.723, 0.7091], ["O", 0.8789, 0.5564, 0.8634], ["O", 0.2867, 0.3389, 0.5727], ["Si", 0.8188, 0.1255, 0.56], ["O", 0.3356, 0.5192, 0.407], ["Si", 0.7159, 0.8669, 0.9335], ["Si", 0.1721, 0.2846, 0.5202], ["O", 0.7755, 0.4497, 0.4835], ["Si", 0.3039, 0.1503, 0.078], ["O", 0.7458, 0.6995, 0.2533], ["Si", 0.813, 0.99, 0.1416], ["O", 0.4542, 0.8223, 0.3219], ["O", 0.1502, 0.2874, 0.245], ["O", 0.4352, 0.4036, 0.7593], ["O", 0.5493, 0.3905, 0.0385], ["Zr", 0.4644, 0.3073, 0.6296], ["O", 0.2263, 0.2568, 0.0359], ["O", 0.7484, 0.8753, 0.645], ["Zr", 0.9188, 0.1948, 0.9454], ["O", 0.7051, 0.6613, 0.6212], ["O", 0.9419, 0.0782, 0.5951], ["O", 0.3003, 0.0499, 0.9921], ["O", 0.5752, 0.1376, 0.3589], ["O", 0.1499, 0.0611, 0.671], ["O", 0.7169, 0.0514, 0.2193], ["O", 0.1573, 0.5982, 0.2781], ["Si", 0.4587, 0.3442, 0.1279], ["O", 0.5422, 0.5479, 0.5243], ["O", 0.3791, 0.6735, 0.1576], ["Si", 0.5203, 0.8682, 0.4322], ["O", 0.7666, 0.8942, 0.0554], ["O", 0.4402, 0.1431, 0.6385], ["O", 0.4537, 0.9668, 0.4991], ["Zr", 0.4667, 0.7494, 0.0078], ["O", 0.0658, 0.5753, 0.5788], ["O", 0.8408, 0.332, 0.8996], ["Zr", 0.0607, 0.4526, 0.3024], ["O", 0.5434, 0.7666, 0.5176]]}, "structure_after_r2scan": {"lattice_angstrom": [[12.183, -0.1, 0.133], [-0.1, 12.051, 0.095], [0.133, 0.095, 11.586]], "sites_fractional": [["Si", 0.8832, 0.6952, 0.8531], ["O", 0.9324, 0.56, 0.352], ["O", 0.8201, 0.2547, 0.579], ["Zr", 0.4058, 0.5425, 0.7993], ["Zr", 0.2528, 0.5615, 0.1081], ["Zr", 0.038, 0.7239, 0.5641], ["Zr", 0.4816, 0.4921, 0.3684], ["O", 0.58, 0.8178, 0.988], ["O", 0.7442, 0.4803, 0.2632], ["O", 0.0267, 0.2531, 0.0589], ["O", 0.2422, 0.807, 0.2891], ["O", 0.1478, 0.6645, 0.0422], ["Si", 0.7966, 0.7572, 0.6162], ["O", 0.5396, 0.9514, 0.6989], ["Si", 0.1881, 0.9392, 0.6993], ["O", 0.9218, 0.3614, 0.3167], ["O", 0.968, 0.7253, 0.1514], ["O", 0.869, 0.0803, 0.0537], ["O", 0.6995, 0.9519, 0.8514], ["O", 0.689, 0.4636, 0.8803], ["Zr", 0.2204, 0.5253, 0.555], ["O", 0.1335, 0.3939, 0.4523], ["O", 0.4919, 0.3305, 0.4546], ["O", 0.0751, 0.2467, 0.6109], ["O", 0.1661, 0.9411, 0.8351], ["O", 0.5325, 0.3394, 0.2472], ["Si", 0.0508, 0.7543, 0.0436], ["O", 0.113, 0.873, 0.0568], ["Si", 0.4354, 0.9997, 0.628], ["O", 0.6252, 0.3332, 0.6296], ["Zr", 0.8941, 0.7667, 0.2957], ["O", 0.632, 0.9331, 0.3816], ["O", 0.7157, 0.0818, 0.6654], ["O", 0.9936, 0.1444, 0.8005], ["Si", 0.6706, 0.9636, 0.7165], ["Si", 0.3603, 0.8028, 0.2246], ["O", 0.6923, 0.5818, 0.0725], ["Si", 0.8135, 0.4482, 0.8352], ["Si", 0.8376, 0.4591, 0.357], ["O", 0.3607, 0.4344, 0.1714], ["O", 0.4949, 0.6379, 0.6895], ["O", 0.2042, 0.688, 0.4852], ["O", 0.32, 0.9476, 0.6737], ["Si", 0.2423, 0.1935, 0.3003], ["O", 0.7692, 0.0897, 0.441], ["O", 0.7687, 0.7499, 0.8933], ["Si", 0.1687, 0.7124, 0.3536], ["Si", 0.751, 0.3666, 0.5973], ["O", 0.0481, 0.7628, 0.381], ["O", 0.5579, 0.5883, 0.2491], ["O", 0.9841, 0.747, 0.9219], ["Si", 0.0308, 0.1284, 0.6662], ["Si", 0.6862, 0.5916, 0.2125], ["O", 0.3705, 0.8754, 0.1077], ["Si", 0.6768, 0.0568, 0.3494], ["O", 0.2551, 0.1158, 0.1867], ["O", 0.8106, 0.4352, 0.6976], ["Si", 0.1327, 0.3117, 0.1068], ["O", 0.3697, 0.2167, 0.3256], ["O", 0.2741, 0.5504, 0.7063], ["O", 0.5359, 0.6067, 0.9195], ["O", 0.1154, 0.444, 0.126], ["Zr", 0.2519, 0.9194, 0.9734], ["Si", 0.5754, 0.6542, 0.5798], ["O", 0.8806, 0.9236, 0.2416], ["O", 0.8733, 0.763, 0.5], ["O", 0.3459, 0.8045, 0.8957], ["O", 0.4297, 0.234, 0.0871], ["O", 0.1891, 0.1784, 0.4288], ["Si", 0.4959, 0.2466, 0.3472], ["Si", 0.617, 0.5199, 0.9792], ["O", 0.1261, 0.8333, 0.6454], ["O", 0.3371, 0.5748, 0.9621], ["O", 0.8951, 0.7281, 0.7112], ["O", 0.8822, 0.5613, 0.8642], ["O", 0.2843, 0.3293, 0.5807], ["Si", 0.8072, 0.1234, 0.5689], ["O", 0.3399, 0.5272, 0.427], ["Si", 0.7022, 0.8532, 0.9498], ["Si", 0.1746, 0.2797, 0.5222], ["O", 0.7738, 0.4376, 0.4783], ["Si", 0.3134, 0.1703, 0.0653], ["O", 0.7498, 0.6983, 0.2611], ["Si", 0.8125, 0.9909, 0.1442], ["O", 0.4551, 0.8272, 0.3145], ["O", 0.1572, 0.2868, 0.2462], ["O", 0.4361, 0.3877, 0.7679], ["O", 0.5428, 0.4188, 0.036], ["Zr", 0.4626, 0.2969, 0.6317], ["O", 0.2359, 0.2757, 0.0288], ["O", 0.7393, 0.8725, 0.6447], ["Zr", 0.9258, 0.1962, 0.9451], ["O", 0.7036, 0.6617, 0.6187], ["O", 0.9277, 0.0757, 0.5964], ["O", 0.3159, 0.0756, 0.9737], ["O", 0.576, 0.145, 0.3586], ["O", 0.1342, 0.0499, 0.6452], ["O", 0.721, 0.0608, 0.2177], ["O", 0.1621, 0.5962, 0.2825], ["Si", 0.4611, 0.3593, 0.1275], ["O", 0.5644, 0.5493, 0.4964], ["O", 0.369, 0.6786, 0.1659], ["Si", 0.5201, 0.8699, 0.4257], ["O", 0.7618, 0.8963, 0.0627], ["O", 0.4409, 0.1344, 0.6354], ["O", 0.4482, 0.9603, 0.4945], ["Zr", 0.442, 0.7331, 0.9987], ["O", 0.0629, 0.5698, 0.5951], ["O", 0.8602, 0.3377, 0.8976], ["Zr", 0.0598, 0.4502, 0.3069], ["O", 0.549, 0.7666, 0.5071]]}, "run_times": ["r²SCAN and HSE06 on the channel's crystal in our DFT code (8 atoms): 8 s on 16 vCPUs (Intel Xeon).", "melt, quench and vibrations of the glass with PET-MAD, 6 runs (111 atoms): 1,100 to 2,789 s each on 4 vCPUs (AMD EPYC, Intel Xeon).", "r²SCAN relaxation of the glass in our DFT code, 6 runs (111 atoms): 137 to 367 s each on 16 vCPUs (AMD EPYC, Intel Xeon).", "levels of the glass in our DFT code, once with HSE06 and twice with dielectric-dependent PBE0, 6 runs (111 atoms): 236 to 490 s each on 16 vCPUs (AMD EPYC, Intel Xeon).", "melt and quench of the insulator on the channel with PET-MAD, 10 runs (282 atoms): 1,177 to 1,919 s each on 16 vCPUs (AMD EPYC).", "r²SCAN relaxation of the stack in our DFT code, 10 runs (378 atoms): 155 to 318 s each on 16 vCPUs (AMD EPYC, Intel Xeon)."]}